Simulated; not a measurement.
{"material": "amorphous Ge₂₉Sb₂₇Te₂₄Se₂₀", "family": "selector and phase-change alloys", "design": {"base": "Ge", "second": "Te", "second_percent": 24, "third": "Sb", "third_percent": 27, "fourth": "Se", "fourth_percent": 20}, "nominal_atomic_percent": {"Ge": 29.0, "Sb": 27.0, "Se": 20.0, "Te": 24.0}, "method": "One cell of this glass, which learned potentials quenched from the melt and DFT then relaxed. One cell's values scatter about the glass's. The melts were cooled under a load, which was chosen to bring six trial glasses near their measured densities. So fast a quench leaves more disorder than a real glass has, and the composition may really crystallise or unmix. VASP then calculated the cells in r²SCAN+rVV10 at one k-point, without spin. A cell counts as relaxed if no force is over 0.15 eV/Å. A learned potential proposes how the ions follow a strain or a field, and directions in which it slides are pinned. That can leave one cell's modulus a fifth too high. The moduli are Voigt's averages, an upper bound. Neighbours are counted within 0.4 Å of the sum of their covalent radii but not across four-membered rings, and their means are over the atoms. The mean bond length averages each kind of bond's median. The formation energy is from the elements' crystals and molecules, whose runs had their own cutoff and k-meshes, with no correction. The electrons' responses are plain r²SCAN's. The spectrum is of independent electrons on a finer mesh, with the empty bands raised by HSE06's shift. Tauc's line is fitted where α is 100,000 to 400,000 per cm. The index is at 1550 nm, from that spectrum alone. The index leaves out the defects' absorption, below the Tauc gap or under 0.25 eV in r²SCAN. A nearly gapless cell's index can be a fifth from the others'.", "check_against_measurements": {"summary": "Against measurements on chalcogenide films and glasses, this method's mean error, and its root-mean-square error in a change, were: density 3% low and 4% (32 cases, and 1 with no value); Young's modulus 14% low and 20% (32 cases); index 7% high and 11% (18 cases); dielectric constant κ 4% high and 24% (8 cases, and 2 with no value); Tauc gap 22% low and 29% (27 cases). Over amorphous materials of all sorts, they were 1% high and 2% for 50 bond lengths, and 1% high and 13% for 53 coordination numbers. Between like materials the Tauc gap did no better than predicting no change. There were too few cases to judge dielectric constant κ. No formation energy or thermal conductivity was compared.", "properties": {"density": {"bar": "met", "least_change_taken_as_resolved": "10%"}, "Young's modulus": {"bar": "missed, with an error in a change of 20%, against a bar of 13% and 44% for predicting no change", "least_change_taken_as_resolved": "22%"}, "refractive index": {"bar": "missed, with an error in a change of 11%, against a bar of 3.5% and 22% for predicting no change", "least_change_taken_as_resolved": "13%"}, "mean bond length": {"bar": "missed, with an error in a change of 2.7% among films, against a bar of 2% and 22% for predicting no change", "least_change_taken_as_resolved": "4%"}, "mean coordination number": {"bar": "missed, with an error in a change of 13% (15% among films), against a bar of 10% and 69% for predicting no change", "least_change_taken_as_resolved": "17%"}}, "failed": {"Tauc gap, between like materials": "an error in a change of 29%, against a bar of 9% and 24% for predicting no change"}}, "atoms_in_the_cell": {"Ge": 28, "Sb": 26, "Se": 19, "Te": 23}, "density_g_per_cm3": 5.449, "youngs_modulus_gpa": 31.651, "mean_coordination": 2.979, "mean_bond_length_angstrom": 2.69, "formation_energy_ev_per_atom": -0.014, "bulk_modulus_gpa": 22.419, "shear_modulus_gpa": 12.513, "failures": [], "structure_from_the_learned_potential": {"cubic_cell_side_angstrom": 14.249, "positions_angstrom": {"Ge": [[6.483, 10.18, 7.891], [4.824, 10.113, 12.649], [6.445, 13.7, 11.644], [0.031, 11.329, 4.302], [10.706, 0.145, 12.468], [0.377, 9.526, 12.989], [6.488, 6.368, 6.624], [7.584, 3.056, 4.863], [4.634, 5.081, 5.612], [5.298, 6.701, 12.482], [12.717, 9.549, 11.367], [10.978, 11.631, 0.976], [3.058, 9.673, 10.845], [10.019, 2.928, 7.972], [4.536, 5.212, 3.11], [7.945, 9.294, 9.851], [10.126, 11.723, 6.744], [0.865, 2.995, 4.365], [12.493, 9.585, 4.596], [14.111, 7.953, 5.607], [9.609, 0.591, 2.081], [5.976, 3.285, 12.09], [7.802, 5.156, 1.318], [9.773, 5.391, 7.898], [14.23, 4.422, 1.038], [11.804, 3.538, 11.024], [12.943, 0.838, 1.297], [4.354, 7.221, 0.595]], "Sb": [[12.287, 1.924, 8.949], [12.859, 7.696, 9.351], [11.701, 4.254, 4.339], [3.221, 8.56, 7.093], [0.757, 1.201, 10.864], [6.442, 3.523, 9.445], [3.402, 4.298, 9.639], [9.851, 9.566, 5.102], [7.387, 2.516, 2.172], [3.125, 13.324, 2.541], [0.727, 5.604, 9.799], [8.123, 14.001, 8.496], [4.724, 13.324, 6.044], [14.077, 4.255, 12.147], [0.61, 12.119, 1.816], [4.688, 11.367, 3.932], [3.383, 3.762, 12.498], [7.499, 6.407, 9.088], [0.831, 9.249, 1.4], [0.799, 12.606, 10.031], [10.141, 2.815, 12.973], [2.159, 1.963, 8.493], [6.815, 12.163, 2.113], [14.19, 3.723, 7.718], [10.453, 6.467, 13.166], [2.193, 0.167, 5.088]], "Se": [[9.24, 13.428, 0.05], [6.221, 6.808, 2.273], [2.656, 6.286, 2.108], [7.61, 12.029, 6.678], [7.803, 14.018, 3.597], [9.823, 6.405, 1.537], [9.257, 1.72, 6.004], [12.939, 14.018, 13.454], [7.242, 5.177, 13.102], [13.906, 5.314, 3.424], [10.8, 5.602, 10.225], [13.064, 6.461, 13.408], [1.946, 7.907, 12.161], [5.286, 12.413, 13.229], [8.795, 2.293, 9.965], [6.754, 8.66, 12.816], [6.947, 1.327, 13.114], [0.35, 12.881, 6.068], [12.902, 2.079, 5.027]], "Te": [[8.448, 12.245, 10.727], [3.995, 9.793, 0.919], [5.24, 2.598, 6.03], [8.944, 10.29, 2.316], [1.046, 1.838, 1.838], [12.349, 11.974, 10.385], [4.094, 11.409, 8.081], [5.414, 0.418, 9.44], [10.418, 9.324, 12.603], [4.575, 7.698, 9.524], [12.316, 8.903, 2.094], [10.175, 9.421, 8.256], [11.72, 13.472, 3.054], [1.888, 9.393, 4.41], [8.427, 5.547, 5.094], [11.71, 3.169, 1.104], [2.292, 5.788, 6.316], [1.686, 11.799, 12.587], [2.983, 0.977, 12.549], [4.589, 2.948, 1.884], [11.987, 6.069, 6.597], [0.383, 9.392, 7.877], [6.053, 8.732, 5.642]]}}, "structure_relaxed_by_dft": {"cubic_cell_side_angstrom": 14.319, "positions_angstrom": {"Ge": [[6.407, 10.257, 7.711], [4.892, 10.101, 12.705], [6.582, 13.716, 11.744], [0.064, 11.258, 4.369], [10.775, 0.208, 12.607], [0.39, 9.58, 13.013], [6.498, 6.525, 6.562], [7.728, 3.171, 4.908], [4.636, 5.187, 5.654], [5.309, 6.588, 12.454], [12.786, 9.528, 11.389], [11.081, 11.627, 0.986], [3.121, 9.696, 10.902], [10.08, 3.023, 8.102], [4.547, 5.206, 3.124], [7.786, 9.255, 9.622], [10.054, 11.905, 6.71], [0.865, 3.144, 4.422], [12.554, 9.545, 4.662], [14.166, 7.839, 5.647], [9.789, 0.596, 2.234], [6.042, 3.144, 12.175], [7.85, 5.187, 1.249], [9.725, 5.479, 8.059], [14.251, 4.462, 1.1], [11.896, 3.614, 11.134], [13.101, 0.856, 1.313], [4.291, 7.137, 0.491]], "Sb": [[12.379, 2.041, 9.042], [12.789, 7.576, 9.419], [11.675, 4.116, 4.49], [3.029, 8.709, 7.123], [0.799, 1.202, 10.881], [6.371, 3.22, 9.477], [3.57, 4.232, 9.671], [9.883, 9.682, 5.147], [7.642, 2.584, 2.221], [3.007, 13.419, 2.55], [0.758, 5.838, 9.834], [8.275, 14.051, 8.504], [4.672, 13.473, 6.058], [14.139, 4.53, 12.211], [0.535, 12.102, 1.86], [4.722, 11.546, 3.92], [3.442, 3.704, 12.55], [7.32, 6.514, 9.098], [0.825, 9.224, 1.368], [0.829, 12.695, 10.099], [10.233, 2.867, 13.091], [2.2, 1.985, 8.481], [6.899, 12.442, 2.179], [14.301, 3.821, 7.838], [10.416, 6.619, 13.273], [2.096, 0.168, 5.112]], "Se": [[9.37, 13.595, 0.183], [6.193, 6.777, 2.166], [2.624, 6.165, 2.031], [7.526, 12.106, 6.578], [8.015, 14.108, 3.814], [9.865, 6.484, 1.543], [9.518, 1.911, 6.01], [13.059, 14.196, 13.488], [7.312, 5.108, 13.091], [13.824, 5.306, 3.514], [10.77, 5.636, 10.342], [13.037, 6.586, 13.527], [1.995, 7.928, 12.26], [5.469, 12.364, 13.342], [9.037, 1.971, 10.041], [6.756, 8.538, 12.805], [6.99, 1.227, 13.288], [0.445, 12.785, 6.161], [13.054, 2.009, 5.071]], "Te": [[8.534, 12.306, 10.721], [4.03, 9.745, 0.901], [5.37, 2.723, 6.076], [8.902, 10.405, 2.255], [1.14, 1.993, 1.842], [12.456, 11.968, 10.411], [4.071, 11.56, 8.147], [5.509, 0.372, 9.508], [10.487, 9.458, 12.7], [4.472, 7.678, 9.506], [12.33, 9.004, 2.09], [10.141, 9.629, 8.254], [11.923, 13.471, 3.081], [1.884, 9.281, 4.359], [8.426, 5.698, 5.029], [11.745, 3.153, 1.169], [2.248, 5.934, 6.312], [1.679, 11.875, 12.657], [3.036, 0.913, 12.568], [4.826, 2.87, 1.984], [11.947, 6.071, 6.668], [0.192, 9.419, 7.903], [5.8, 8.803, 5.498]]}}, "run_times": ["melt and quench on a learned NEP in LAMMPS, and an anneal on PET-MAD-S 1.6, 6 runs (96 to 104 atoms): 970 to 1,505 s each on 4 vCPUs (AMD EPYC).", "r²SCAN+rVV10 relaxation in VASP, 6 runs (96 to 104 atoms): 320 to 1,827 s each on 16 vCPUs (AMD EPYC).", "r²SCAN response to a field in VASP, with no result: 58 s on 16 vCPUs (Intel Xeon).", "r²SCAN+rVV10 elastic constants in VASP, 6 runs (96 to 104 atoms): 462 to 2,190 s each on 16 vCPUs (AMD EPYC, Intel Xeon).", "HSE06 levels in VASP, 4 runs (96 to 104 atoms): 204 to 299 s each on 16 vCPUs (AMD EPYC, Intel Xeon).", "r²SCAN optical spectrum in VASP, 4 runs (96 to 104 atoms): 489 to 876 s each on 16 vCPUs (AMD EPYC, Intel Xeon).", "r²SCAN response to a field in VASP, 3 runs (96 to 104 atoms): 3,728 to 4,540 s each on 16 vCPUs (AMD EPYC).", "r²SCAN+rVV10 force constants in VASP, 3 runs (96 to 104 atoms): 395 to 697 s each on 16 vCPUs (AMD EPYC)."]}